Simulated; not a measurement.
{"formula": "PrAsO4", "space_group": "I4_1/a", "property": "orbital make-up of the electronic states", "method": {"name": "r²SCAN, with Löwdin's projections of the states", "program": "our DFT code", "known_error": "In our tests on 61 crystals, our DFT code and VASP agreed within 0.05 eV on a centre and 1 point on a share nine times in ten, but another choice of orbitals often changes a share by 10 to 60% of itself, and typically moves a centre by 0.1 eV, or by 0.3 for an early metal's d and 0.7 for a metal's p."}, "notes": ["Our DFT code projects the states on free atoms' orbitals, made orthogonal by Löwdin's method, and our own script averages over energy, so counts and shares are approximate.", "A shell's centre is the mean energy of the middle 80% of its filled states, over all its element's atoms, and its marks are the means around their 10% and 90% points. Its count includes its share of the bonds, so a formally empty shell has one too.", "What a shell has below the lowest energy that is counted, as in the 2s bands of N, O and F, is left out, so its count can be short.", "Energies are from the valence-band top, and states are counted down to −12 eV, or −17 for As 4s. A shell may have gaps between its marks, so its centre is a mean and needn't be a level. Weight in a distant band can pull a mark far out, and the centre too.", "The shares of the highest filled and the lowest empty state are means over any states that are degenerate with them. Those within 0.3 eV can differ, since a flatter band nearby can outweigh that state.", "The rest of the states lies in shells that aren't named, such as most elements' outer s, or in no orbital, as between the atoms. At the lowest empty state it is so large that the named shells are a poor description. Most metals' empty p shells aren't projected on, so their neighbours' counts and shares take in part of that weight.", "The d shell of Pr is wide enough to take in part of the neighbours' states, so its weight in the filled states can be too high.", "The remaining notes are on the crystal's structure and ground state.", "Pr is calculated as trivalent, with its 4f electrons held in the core, so their moment and levels are left out. Its PAW file is pslibrary's, regenerated with an added f projector that was set by agreement with VASP.", "Pr's filled 4f level can really lie above the anions' bands, and narrow the gap greatly.", "The gap in r²SCAN is usually too narrow, unless a real 4f level lies inside it."], "values": {"filled_shells": {"Pr 5d": {"electrons_per_atom": 1.1, "centre_eV": -2.82, "lower_mark_eV": -5.6, "upper_mark_eV": -1.0}, "As 4s": {"electrons_per_atom": 0.6, "centre_eV": -7.95, "lower_mark_eV": -10.2, "upper_mark_eV": -7.6}, "As 4p": {"electrons_per_atom": 1.2, "centre_eV": -4.47, "lower_mark_eV": -5.0, "upper_mark_eV": -3.3}, "O 2p": {"electrons_per_atom": 4.9, "centre_eV": -2.04, "lower_mark_eV": -5.1, "upper_mark_eV": -0.3}}, "shares_within_0.3_eV_of_the_valence_band_top_percent": {"O 2p": 97, "Pr 5d": 1, "the rest": 1}, "shares_within_0.3_eV_of_the_conduction_band_bottom_percent": {"Pr 5d": 45, "As 4s": 24, "O 2p": 16, "As 4p": 1, "the rest": 15}, "shares_of_the_highest_filled_state_percent": {"O 2p": 97, "As 4p": 1, "the rest": 1}, "shares_of_the_lowest_empty_state_percent": {"As 4s": 23, "O 2p": 20, "Pr 5d": 2, "the rest": 54}}, "structure": {"origin_choice": 2, "cell": {"a": 5.15, "c": 11.743}, "sites": [["Pr", "4a", 0, 0.25, 0.125], ["As", "4b", 0, 0.25, 0.625], ["O", "16f", 0.1324, 0.0049, 0.702]], "relaxed_in": "r²SCAN", "starting_structure": "a calculated one from the Materials Project"}, "ground_state": {"method": "r²SCAN", "program": "our DFT code", "energy_above_hull_meV_per_atom": 0, "magnetic_order_without_4f_moments": "none"}, "run_times": {"this_property": ["Our DFT code, r²SCAN single point with density of states (12 atoms, 6×6×6 k-mesh, 12×12×12 k-mesh for the density of states): 17 s on 16 vCPUs (AMD EPYC)."]}}